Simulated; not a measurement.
{"formula": "BiTeI", "space_group": "P3m1", "property": "relaxed structure and ground state", "method": {"name": "r²SCAN+rVV10", "program": "dft", "spin_orbit_shift_from": {"band gap": "r²SCAN+rVV10+SOC", "formation energy": "r²SCAN+rVV10+SOC"}, "in_general": "The crystal is relaxed with density functional theory in a plane-wave PAW code, using r²SCAN+rVV10, with spin. That is r²SCAN, a meta-GGA functional, with the nonlocal rVV10 term for dispersion forces. DFT starts from a learned potential's guess (PET-MAD or PET-OMat) where that lies near the starting structure, and from the starting structure too where the guess goes far. A few collinear magnetic orders are tried wherever a moment survives, and the relaxation keeps the starting symmetry unless such an order lowers it. All this is at 0 K, for perfectly ordered crystals, without zero-point energy, spin–orbit coupling or a Hubbard U.", "caveats": ["It is sometimes given in P3, a subgroup of this structure's P3m1."]}, "values": {"volume_Å3_per_atom": 38.43, "density_g_per_cm3": 6.68, "formation_energy_eV_per_atom": -0.41, "cohesive_energy_eV_per_atom": 2.58, "band_gap_eV": 1.47, "least_direct_gap_eV": 1.5, "formation_energy_with_spin_orbit_eV_per_atom": -0.335, "band_gap_with_spin_orbit_eV": 0.35, "magnetic_order": "none"}, "structure": {"cell": {"a": 4.357, "c": 7.012}, "sites": [["Bi", "1a", 0, 0, 0], ["Te", "1b", "1/3", "2/3", 0.2426], ["I", "1c", "2/3", "1/3", 0.7005]], "relaxed_in": "r²SCAN+rVV10", "starting_structure": "a calculated one from the Materials Project", "before_relaxation": {"space_group": "P3m1", "cell": {"a": 4.396, "c": 7.223}, "sites": [["Bi", "1a", 0, 0, 0], ["Te", "1b", "1/3", "2/3", 0.2345], ["I", "1c", "2/3", "1/3", 0.7102]]}}, "notes_on_the_results": {"notes": ["Relaxed BiTeI: space group P3m1, 3 atoms in the primitive cell, 38.43 Å³ per atom, 6.68 g/cm³", "Neighbours: Bi has 3 Te at 3.04 Å and 3 I at 3.28 Å [BiTe₃I₃ octahedron, angles 83 to 92°]. Te has 3 Bi at 3.04 Å. I has 3 Bi at 3.28 Å.", "The strongest bonds, judged by their lengths, form layers, and the shortest contact between those is Te–I at 4.08 Å.", "Formation energy: −0.410 eV per atom, from rhombohedral Bi (space group R-3m), trigonal Te (space group P3_121) and solid I₂ (space group Cmce).", "Magnetism: no moments survive from a start with parallel spins.", "Band gap (r²SCAN+rVV10): 1.47 eV, indirect, from a point near k = (0.04, 0.02, 0.49) to A. At their nearest, the two edges' k-points lie 0.09 Å⁻¹ apart. The least direct gap is 1.50 eV, at A. Here k is in the reciprocal axes of the conventional cell.", "Band gap in r²SCAN+rVV10, with spin–orbit coupling: 0.35 eV, against 1.47 eV without it. With it the least direct gap is 0.37 eV. The gaps alone don't show whether the coupling has inverted the bands.", "In r²SCAN+rVV10 the coupling raises the formation energy by 0.075 eV per atom, to −0.335."]}, "run_times": {"this_calculation": ["r²SCAN+rVV10 single point, 2 runs (3 atoms): 5 s (75 k-points) and 17 s (108 k-points, spin-polarised) on 4 vCPUs (Intel Xeon).", "r²SCAN+rVV10 relaxation, 2 runs (3 atoms): 39 s (108 k-points, 9 steps) and 1.7 min (450 k-points, 4 steps) on 4 vCPUs (Intel Xeon).", "r²SCAN+rVV10 single point with band energies, 6 runs (3 atoms, 108 k-points): from 6 s (bands at 19 k-points) to 13 s (bands at 3 k-points) on 4 vCPUs (Intel Xeon), summing to 46 s.", "r²SCAN+rVV10+SOC single point with band energies (3 atoms, 75 k-points, bands at 12 k-points): 19 s on 4 vCPUs (Intel Xeon).", "r²SCAN+rVV10+SOC single point with band energies (3 atoms, 75 k-points, with a search for the band edges over many further k-points): 94 s on 16 vCPUs (Intel Xeon).", "Together these used 40 vCPU-minutes."]}}